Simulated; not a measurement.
{"formula": "NpHf2Se6", "space_group": "C2/m", "property": "a calculation that gave no result", "of": {"calculation": "an absorption spectrum", "settings": {"gap": "HSE06", "wavelength": 589, "thickness": 500}}, "method": {"name": "an absorption spectrum, for the crystal as relaxed in r²SCAN+rVV10", "program": "dft"}, "notes": ["The remaining notes are on the crystal's structure and ground state.", "A partly filled 5f shell has several states in r²SCAN, and a calculation can end in one that is up to 0.1 eV per atom above the lowest, with another gap and another ranking of the magnetic orders.", "The ground state's moments on neptunium are the spins alone, without the orbital moments that spin–orbit coupling brings. The real moments on neptunium, and their order, may be quite different, or they may vanish.", "With moments on an open 5f shell, the gap in r²SCAN+rVV10 was typically one to two thirds of HSE06's in our tests, both without spin–orbit coupling, which may narrow them.", "r²SCAN+rVV10 can choose the wrong magnetic order, or give one to a crystal that really has none."], "structure": {"cell": {"a": 16.806, "b": 3.871, "c": 7.763, "beta": 102.48}, "sites": [["Np", "2a", 0, 0, 0], ["Hf", "4i", 0.3295, 0, 0.6585], ["Se", "4i", 0.1717, 0, 0.1021], ["Se", "4i", 0.1677, 0, 0.5815], ["Se", "4i", 0.4919, 0, 0.7348]], "relaxed_in": "r²SCAN+rVV10", "starting_structure": "a calculated one from the Alexandria database"}, "ground_state": {"method": "r²SCAN+rVV10", "program": "dft", "energy_above_hull_meV_per_atom": 63, "magnetic_order": "antiferromagnetic"}, "notes_on_the_results": {"notes": ["It was stopped before it finished."]}, "run_times": {"this_calculation": ["r²SCAN+rVV10 single point with independent-particle optics, with its SCF unconverged (18 atoms, 96 k-points, 132 empty bands, spin-polarised): 7.6 min on 16 vCPUs (Intel Xeon).", "r²SCAN+rVV10 single point with independent-particle optics, unfinished (18 atoms, 96 k-points, 132 empty bands, spin-polarised): 5.0 h on 16 vCPUs (Intel Xeon).", "Together these used 82 vCPU-hours."]}}